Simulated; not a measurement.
{"series": "Core levels after adsorption of AlMe2(OiPr) on fluorinated crystalline oxides", "what_changes": "the oxide", "about": "These values are gathered from the members' own records, and the series may have further members that aren't given here. A pair of members is compared in the methods that have both. The methods disagree on it if two put it in opposite orders, each by more than any stated margin, and it's otherwise too close to tell if one is within that margin. Signs are counted likewise. A percentage is null where the mean size is within the margin. Agreement between methods doesn't show that they're right.", "quantities": [{"quantity": "Al 2p3/2 binding energy from the clean face's vacuum level, in eV", "methods_and_checks": ["Plane-wave PAW DFT in VASP 6.6.1, as the difference of total energies with and without a core hole, corrected on a surface for the hole's periodic images. Each functional takes the same structure, which r²SCAN+rVV10 in our DFT code relaxed, mostly from a learned potential's proposal. Each element's binding energies are tied to one measured line, so the functionals' agreement on their size shows little, and it's their changes between members that test them. The runs have a frozen core, and on our test molecules r²SCAN's 2p shifts of Al, Si, P and S were on average 6 to 7% larger than all-electron PySCF's, by up to 0.6 eV, and some metals' were off by as large a share or more. A small shift whose initial- and final-state parts nearly cancel can be off by a larger one. A member with unlike atoms of an element gives the sort that its note names. Unless the quantity names an element, that atom can be of another element from one member to the next, as the one that binds comes first. Outside metals each face has its own zero, its vacuum level, so a change of binding energy between faces includes that of their potentials, and spectra wouldn't show it as it stands. Members can differ in their site and coverage, and their own records have the known errors."], "members": [{"member": "α-cristobalite SiO₂(101) with 4.9 F per nm²", "note": "2p3/2 of Al in AlMe2(OiPr), bonded to O and 2 C, and to O of the surface; its sort is unchecked against measurements", "r²SCAN": 80.0, "HSE06": 79.97, "PBEsol": 79.85}, {"member": "fluorinated monoclinic HfO₂(-111), with 18.3 F per nm²", "note": "2p3/2 of Al in AlMe2(OiPr), bonded to O and 2 C, and to F of the surface; its sort is unchecked against measurements", "r²SCAN": 80.3, "HSE06": 80.32, "PBEsol": 80.11}], "agreement": {"margin": 0.1, "all methods": {"on_each_member's_sign": {"agree": 2, "disagree": 0}, "on_each_pair's_order": {"agree": 1, "disagree": 0}}, "HSE06 against r²SCAN": {"on_each_member's_sign": {"agree": 2, "disagree": 0}, "on_each_pair's_order": {"agree": 1, "disagree": 0}, "mean_difference": -0.005, "mean_absolute_difference_as_percent_of_the_mean_size": 0.0, "mean_absolute_difference_in_changes_between_members_as_percent_of_their_mean_size": 16.7}, "PBEsol against r²SCAN": {"on_each_member's_sign": {"agree": 2, "disagree": 0}, "on_each_pair's_order": {"agree": 1, "disagree": 0}, "mean_difference": -0.17, "mean_absolute_difference_as_percent_of_the_mean_size": 0.2, "mean_absolute_difference_in_changes_between_members_as_percent_of_their_mean_size": 13.3}}}, {"quantity": "shift from free AlMe2(OiPr)'s Al bonded to O and 2 C, in eV", "methods_and_checks": ["Plane-wave PAW DFT in VASP 6.6.1, as the difference of total energies with and without a core hole, corrected on a surface for the hole's periodic images. Each functional takes the same structure, which r²SCAN+rVV10 in our DFT code relaxed, mostly from a learned potential's proposal. Each element's binding energies are tied to one measured line, so the functionals' agreement on their size shows little, and it's their changes between members that test them. The runs have a frozen core, and on our test molecules r²SCAN's 2p shifts of Al, Si, P and S were on average 6 to 7% larger than all-electron PySCF's, by up to 0.6 eV, and some metals' were off by as large a share or more. A small shift whose initial- and final-state parts nearly cancel can be off by a larger one. A member with unlike atoms of an element gives the sort that its note names. Unless the quantity names an element, that atom can be of another element from one member to the next, as the one that binds comes first. Outside metals each face has its own zero, its vacuum level, so a change of binding energy between faces includes that of their potentials, and spectra wouldn't show it as it stands. Members can differ in their site and coverage, and their own records have the known errors."], "members": [{"member": "α-cristobalite SiO₂(101) with 4.9 F per nm²", "note": "2p3/2 of Al in AlMe2(OiPr), bonded to O and 2 C, and to O of the surface; counted from free AlMe2(OiPr)'s Al bonded to O and 2 C; its sort is unchecked against measurements", "r²SCAN": 0.57, "HSE06": 0.54, "PBEsol": 0.47}, {"member": "fluorinated monoclinic HfO₂(-111), with 18.3 F per nm²", "note": "2p3/2 of Al in AlMe2(OiPr), bonded to O and 2 C, and to F of the surface; counted from free AlMe2(OiPr)'s Al bonded to O and 2 C; its sort is unchecked against measurements", "r²SCAN": 0.86, "HSE06": 0.89, "PBEsol": 0.73}], "agreement": {"margin": 0.1, "all methods": {"on_each_member's_sign": {"agree": 2, "disagree": 0}, "on_each_pair's_order": {"agree": 1, "disagree": 0}}, "HSE06 against r²SCAN": {"on_each_member's_sign": {"agree": 2, "disagree": 0}, "on_each_pair's_order": {"agree": 1, "disagree": 0}, "mean_difference": 0.0, "mean_absolute_difference_as_percent_of_the_mean_size": 4.2, "mean_absolute_difference_in_changes_between_members_as_percent_of_their_mean_size": 20.7}, "PBEsol against r²SCAN": {"on_each_member's_sign": {"agree": 2, "disagree": 0}, "on_each_pair's_order": {"agree": 1, "disagree": 0}, "mean_difference": -0.115, "mean_absolute_difference_as_percent_of_the_mean_size": 16.1, "mean_absolute_difference_in_changes_between_members_as_percent_of_their_mean_size": 10.3}}}, {"quantity": "O 1s binding energy from the clean face's vacuum level, in eV", "methods_and_checks": ["Plane-wave PAW DFT in VASP 6.6.1, as the difference of total energies with and without a core hole, corrected on a surface for the hole's periodic images. Each functional takes the same structure, which r²SCAN+rVV10 in our DFT code relaxed, mostly from a learned potential's proposal. Each element's binding energies are tied to one measured line, so the functionals' agreement on their size shows little, and it's their changes between members that test them. The runs have a frozen core, and on our test molecules r²SCAN's 2p shifts of Al, Si, P and S were on average 6 to 7% larger than all-electron PySCF's, by up to 0.6 eV, and some metals' were off by as large a share or more. A small shift whose initial- and final-state parts nearly cancel can be off by a larger one. A member with unlike atoms of an element gives the sort that its note names. Unless the quantity names an element, that atom can be of another element from one member to the next, as the one that binds comes first. Outside metals each face has its own zero, its vacuum level, so a change of binding energy between faces includes that of their potentials, and spectra wouldn't show it as it stands. Members can differ in their site and coverage, and their own records have the known errors."], "members": [{"member": "α-cristobalite SiO₂(101) with 4.9 F per nm²", "note": "1s of O in AlMe2(OiPr), bonded to C and Al, and to Si of the surface; its sort is unchecked against measurements", "r²SCAN": 539.55, "HSE06": 539.56, "PBEsol": 539.56}, {"member": "fluorinated monoclinic HfO₂(-111), with 18.3 F per nm²", "note": "1s of O in AlMe2(OiPr), bonded to C and Al, and to Hf of the surface; its sort is unchecked against measurements", "r²SCAN": 539.25, "HSE06": 539.32, "PBEsol": 539.23}], "agreement": {"margin": 0.1, "all methods": {"on_each_member's_sign": {"agree": 2, "disagree": 0}, "on_each_pair's_order": {"agree": 1, "disagree": 0}}, "HSE06 against r²SCAN": {"on_each_member's_sign": {"agree": 2, "disagree": 0}, "on_each_pair's_order": {"agree": 1, "disagree": 0}, "mean_difference": 0.04, "mean_absolute_difference_as_percent_of_the_mean_size": 0.0, "mean_absolute_difference_in_changes_between_members_as_percent_of_their_mean_size": 20.0}, "PBEsol against r²SCAN": {"on_each_member's_sign": {"agree": 2, "disagree": 0}, "on_each_pair's_order": {"agree": 1, "disagree": 0}, "mean_difference": -0.005, "mean_absolute_difference_as_percent_of_the_mean_size": 0.0, "mean_absolute_difference_in_changes_between_members_as_percent_of_their_mean_size": 10.0}}}, {"quantity": "shift from free AlMe2(OiPr)'s O bonded to C and Al, in eV", "methods_and_checks": ["Plane-wave PAW DFT in VASP 6.6.1, as the difference of total energies with and without a core hole, corrected on a surface for the hole's periodic images. Each functional takes the same structure, which r²SCAN+rVV10 in our DFT code relaxed, mostly from a learned potential's proposal. Each element's binding energies are tied to one measured line, so the functionals' agreement on their size shows little, and it's their changes between members that test them. The runs have a frozen core, and on our test molecules r²SCAN's 2p shifts of Al, Si, P and S were on average 6 to 7% larger than all-electron PySCF's, by up to 0.6 eV, and some metals' were off by as large a share or more. A small shift whose initial- and final-state parts nearly cancel can be off by a larger one. A member with unlike atoms of an element gives the sort that its note names. Unless the quantity names an element, that atom can be of another element from one member to the next, as the one that binds comes first. Outside metals each face has its own zero, its vacuum level, so a change of binding energy between faces includes that of their potentials, and spectra wouldn't show it as it stands. Members can differ in their site and coverage, and their own records have the known errors."], "members": [{"member": "α-cristobalite SiO₂(101) with 4.9 F per nm²", "note": "1s of O in AlMe2(OiPr), bonded to C and Al, and to Si of the surface; counted from free AlMe2(OiPr)'s O bonded to C and Al; its sort is unchecked against measurements", "r²SCAN": 2.75, "HSE06": 2.81, "PBEsol": 2.64}, {"member": "fluorinated monoclinic HfO₂(-111), with 18.3 F per nm²", "note": "1s of O in AlMe2(OiPr), bonded to C and Al, and to Hf of the surface; counted from free AlMe2(OiPr)'s O bonded to C and Al; its sort is unchecked against measurements", "r²SCAN": 2.45, "HSE06": 2.57, "PBEsol": 2.31}], "agreement": {"margin": 0.1, "all methods": {"on_each_member's_sign": {"agree": 2, "disagree": 0}, "on_each_pair's_order": {"agree": 1, "disagree": 0}}, "HSE06 against r²SCAN": {"on_each_member's_sign": {"agree": 2, "disagree": 0}, "on_each_pair's_order": {"agree": 1, "disagree": 0}, "mean_difference": 0.09, "mean_absolute_difference_as_percent_of_the_mean_size": 3.5, "mean_absolute_difference_in_changes_between_members_as_percent_of_their_mean_size": 20.0}, "PBEsol against r²SCAN": {"on_each_member's_sign": {"agree": 2, "disagree": 0}, "on_each_pair's_order": {"agree": 1, "disagree": 0}, "mean_difference": -0.125, "mean_absolute_difference_as_percent_of_the_mean_size": 4.8, "mean_absolute_difference_in_changes_between_members_as_percent_of_their_mean_size": 10.0}}}, {"quantity": "C 1s binding energy from the clean face's vacuum level, in eV", "methods_and_checks": ["Plane-wave PAW DFT in VASP 6.6.1, as the difference of total energies with and without a core hole, corrected on a surface for the hole's periodic images. Each functional takes the same structure, which r²SCAN+rVV10 in our DFT code relaxed, mostly from a learned potential's proposal. Each element's binding energies are tied to one measured line, so the functionals' agreement on their size shows little, and it's their changes between members that test them. The runs have a frozen core, and on our test molecules r²SCAN's 2p shifts of Al, Si, P and S were on average 6 to 7% larger than all-electron PySCF's, by up to 0.6 eV, and some metals' were off by as large a share or more. A small shift whose initial- and final-state parts nearly cancel can be off by a larger one. A member with unlike atoms of an element gives the sort that its note names. Unless the quantity names an element, that atom can be of another element from one member to the next, as the one that binds comes first. Outside metals each face has its own zero, its vacuum level, so a change of binding energy between faces includes that of their potentials, and spectra wouldn't show it as it stands. Members can differ in their site and coverage, and their own records have the known errors."], "members": [{"member": "α-cristobalite SiO₂(101) with 4.9 F per nm²", "note": "1s of C in AlMe2(OiPr), bonded to 3 H and Al; its sort is unchecked against measurements", "r²SCAN": 289.59, "HSE06": 289.63, "PBEsol": 289.61}, {"member": "fluorinated monoclinic HfO₂(-111), with 18.3 F per nm²", "note": "1s of C in AlMe2(OiPr), bonded to 3 H and C, and to Hf of the surface; its sort is unchecked against measurements", "r²SCAN": 292.32, "HSE06": 292.41, "PBEsol": 292.22}]}, {"quantity": "shift from free AlMe2(OiPr)'s C bonded to 3 H and Al, in eV", "methods_and_checks": ["Plane-wave PAW DFT in VASP 6.6.1, as the difference of total energies with and without a core hole, corrected on a surface for the hole's periodic images. Each functional takes the same structure, which r²SCAN+rVV10 in our DFT code relaxed, mostly from a learned potential's proposal. Each element's binding energies are tied to one measured line, so the functionals' agreement on their size shows little, and it's their changes between members that test them. The runs have a frozen core, and on our test molecules r²SCAN's 2p shifts of Al, Si, P and S were on average 6 to 7% larger than all-electron PySCF's, by up to 0.6 eV, and some metals' were off by as large a share or more. A small shift whose initial- and final-state parts nearly cancel can be off by a larger one. A member with unlike atoms of an element gives the sort that its note names. Unless the quantity names an element, that atom can be of another element from one member to the next, as the one that binds comes first. Outside metals each face has its own zero, its vacuum level, so a change of binding energy between faces includes that of their potentials, and spectra wouldn't show it as it stands. Members can differ in their site and coverage, and their own records have the known errors."], "members": [{"member": "α-cristobalite SiO₂(101) with 4.9 F per nm²", "note": "1s of C in AlMe2(OiPr), bonded to 3 H and Al; counted from free AlMe2(OiPr)'s C bonded to 3 H and Al; its sort is unchecked against measurements", "r²SCAN": 0.01, "HSE06": 0.01, "PBEsol": -0.06}, {"member": "fluorinated monoclinic HfO₂(-111), with 18.3 F per nm²", "note": "1s of C in AlMe2(OiPr), bonded to 3 H and Al; counted from free AlMe2(OiPr)'s C bonded to 3 H and Al; its sort is unchecked against measurements", "r²SCAN": -0.12, "HSE06": -0.07, "PBEsol": -0.18}], "agreement": {"margin": 0.1, "all methods": {"on_each_member's_sign": {"agree": 0, "disagree": 0, "too_close_to_tell": 2}, "on_each_pair's_order": {"agree": 0, "disagree": 0, "too_close_to_tell": 1}}, "HSE06 against r²SCAN": {"on_each_member's_sign": {"agree": 0, "disagree": 0, "too_close_to_tell": 2}, "on_each_pair's_order": {"agree": 0, "disagree": 0, "too_close_to_tell": 1}, "mean_difference": 0.025, "mean_absolute_difference_as_percent_of_the_mean_size": null, "mean_absolute_difference_in_changes_between_members_as_percent_of_their_mean_size": 38.5}, "PBEsol against r²SCAN": {"on_each_member's_sign": {"agree": 1, "disagree": 0, "too_close_to_tell": 1}, "on_each_pair's_order": {"agree": 1, "disagree": 0}, "mean_difference": -0.065, "mean_absolute_difference_as_percent_of_the_mean_size": null, "mean_absolute_difference_in_changes_between_members_as_percent_of_their_mean_size": 7.7}}}, {"quantity": "shift from free AlMe2(OiPr)'s C bonded to H, O and 2 C, in eV", "methods_and_checks": ["Plane-wave PAW DFT in VASP 6.6.1, as the difference of total energies with and without a core hole, corrected on a surface for the hole's periodic images. Each functional takes the same structure, which r²SCAN+rVV10 in our DFT code relaxed, mostly from a learned potential's proposal. Each element's binding energies are tied to one measured line, so the functionals' agreement on their size shows little, and it's their changes between members that test them. The runs have a frozen core, and on our test molecules r²SCAN's 2p shifts of Al, Si, P and S were on average 6 to 7% larger than all-electron PySCF's, by up to 0.6 eV, and some metals' were off by as large a share or more. A small shift whose initial- and final-state parts nearly cancel can be off by a larger one. A member with unlike atoms of an element gives the sort that its note names. Unless the quantity names an element, that atom can be of another element from one member to the next, as the one that binds comes first. Outside metals each face has its own zero, its vacuum level, so a change of binding energy between faces includes that of their potentials, and spectra wouldn't show it as it stands. Members can differ in their site and coverage, and their own records have the known errors."], "members": [{"member": "α-cristobalite SiO₂(101) with 4.9 F per nm²", "note": "1s of C in AlMe2(OiPr), bonded to H, O and 2 C; counted from free AlMe2(OiPr)'s C bonded to H, O and 2 C; its sort is unchecked against measurements", "r²SCAN": 1.37, "HSE06": 1.43, "PBEsol": 1.28}, {"member": "fluorinated monoclinic HfO₂(-111), with 18.3 F per nm²", "note": "1s of C in AlMe2(OiPr), bonded to H, O and 2 C; counted from free AlMe2(OiPr)'s C bonded to H, O and 2 C; its sort is unchecked against measurements", "r²SCAN": 1.93, "HSE06": 2.02, "PBEsol": 1.8}], "agreement": {"margin": 0.1, "all methods": {"on_each_member's_sign": {"agree": 2, "disagree": 0}, "on_each_pair's_order": {"agree": 1, "disagree": 0}}, "HSE06 against r²SCAN": {"on_each_member's_sign": {"agree": 2, "disagree": 0}, "on_each_pair's_order": {"agree": 1, "disagree": 0}, "mean_difference": 0.075, "mean_absolute_difference_as_percent_of_the_mean_size": 4.5, "mean_absolute_difference_in_changes_between_members_as_percent_of_their_mean_size": 5.4}, "PBEsol against r²SCAN": {"on_each_member's_sign": {"agree": 2, "disagree": 0}, "on_each_pair's_order": {"agree": 1, "disagree": 0}, "mean_difference": -0.11, "mean_absolute_difference_as_percent_of_the_mean_size": 6.7, "mean_absolute_difference_in_changes_between_members_as_percent_of_their_mean_size": 7.1}}}, {"quantity": "shift from free AlMe2(OiPr)'s C bonded to 3 H and C, in eV", "methods_and_checks": ["Plane-wave PAW DFT in VASP 6.6.1, as the difference of total energies with and without a core hole, corrected on a surface for the hole's periodic images. Each functional takes the same structure, which r²SCAN+rVV10 in our DFT code relaxed, mostly from a learned potential's proposal. Each element's binding energies are tied to one measured line, so the functionals' agreement on their size shows little, and it's their changes between members that test them. The runs have a frozen core, and on our test molecules r²SCAN's 2p shifts of Al, Si, P and S were on average 6 to 7% larger than all-electron PySCF's, by up to 0.6 eV, and some metals' were off by as large a share or more. A small shift whose initial- and final-state parts nearly cancel can be off by a larger one. A member with unlike atoms of an element gives the sort that its note names. Unless the quantity names an element, that atom can be of another element from one member to the next, as the one that binds comes first. Outside metals each face has its own zero, its vacuum level, so a change of binding energy between faces includes that of their potentials, and spectra wouldn't show it as it stands. Members can differ in their site and coverage, and their own records have the known errors."], "members": [{"member": "α-cristobalite SiO₂(101) with 4.9 F per nm²", "note": "1s of C in AlMe2(OiPr), bonded to 3 H and C; counted from free AlMe2(OiPr)'s C bonded to 3 H and C; its sort is unchecked against measurements", "r²SCAN": 0.89, "HSE06": 0.9, "PBEsol": 0.8}, {"member": "fluorinated monoclinic HfO₂(-111), with 18.3 F per nm²", "note": "1s of C in AlMe2(OiPr), bonded to 3 H and C, and to Hf of the surface; counted from free AlMe2(OiPr)'s C bonded to 3 H and C; its sort is unchecked against measurements", "r²SCAN": 2.03, "HSE06": 2.11, "PBEsol": 1.9}], "agreement": {"margin": 0.1, "all methods": {"on_each_member's_sign": {"agree": 2, "disagree": 0}, "on_each_pair's_order": {"agree": 1, "disagree": 0}}, "HSE06 against r²SCAN": {"on_each_member's_sign": {"agree": 2, "disagree": 0}, "on_each_pair's_order": {"agree": 1, "disagree": 0}, "mean_difference": 0.045, "mean_absolute_difference_as_percent_of_the_mean_size": 3.1, "mean_absolute_difference_in_changes_between_members_as_percent_of_their_mean_size": 6.1}, "PBEsol against r²SCAN": {"on_each_member's_sign": {"agree": 2, "disagree": 0}, "on_each_pair's_order": {"agree": 1, "disagree": 0}, "mean_difference": -0.11, "mean_absolute_difference_as_percent_of_the_mean_size": 7.5, "mean_absolute_difference_in_changes_between_members_as_percent_of_their_mean_size": 3.5}}}, {"quantity": "shift from the substrate's own line, of a surface atom that the species has changed, in eV", "methods_and_checks": ["Plane-wave PAW DFT in VASP 6.6.1, as the difference of total energies with and without a core hole, corrected on a surface for the hole's periodic images. Each functional takes the same structure, which r²SCAN+rVV10 in our DFT code relaxed, mostly from a learned potential's proposal. Each element's binding energies are tied to one measured line, so the functionals' agreement on their size shows little, and it's their changes between members that test them. The runs have a frozen core, and on our test molecules r²SCAN's 2p shifts of Al, Si, P and S were on average 6 to 7% larger than all-electron PySCF's, by up to 0.6 eV, and some metals' were off by as large a share or more. A small shift whose initial- and final-state parts nearly cancel can be off by a larger one. A member with unlike atoms of an element gives the sort that its note names. Unless the quantity names an element, that atom can be of another element from one member to the next, as the one that binds comes first. Outside metals each face has its own zero, its vacuum level, so a change of binding energy between faces includes that of their potentials, and spectra wouldn't show it as it stands. Members can differ in their site and coverage, and their own records have the known errors."], "members": [{"member": "α-cristobalite SiO₂(101) with 4.9 F per nm²", "note": "2p3/2 of surface Si bonded to 3 O and F, and to O of the species; its sort is unchecked against measurements", "r²SCAN": 0.14, "HSE06": 0.15, "PBEsol": 0.1}, {"member": "fluorinated monoclinic HfO₂(-111), with 18.3 F per nm²", "note": "4f7/2 of surface Hf bonded to 4 F and O, and to O and C of the species; its own record has a doubt; its sort is unchecked against measurements. Its energy was slow to settle, probably as electrons drifted into a level that the hole pulls down, so every functional's value may include some or all of that transfer.", "HSE06": 1.25, "PBEsol": 1.15}]}]}